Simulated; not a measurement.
{"material": "amorphous SiO₂/largely crystalline HfO₂ with an oxide layer of 50% B and 50% Sc, at 10.9×10¹⁴ cations/cm²", "family": "thinner and thicker dipole layers between amorphous silica and largely crystalline hafnia", "design": {"dopant": "Sc", "codopant": "B", "share": 50, "cations": 12}, "added_cations_1e14_per_cm2": {"B": 5.44, "Sc": 5.44}, "method": "Learned potentials made this structure. NEP89 quenched the two films, and PET-MAD relaxed them, and then, with every mass set to 25 u, melted the middle of the stack at 5000 K, held it at 3200 K for 4.5 ps, cooled it to 1400 K in 9 ps and then to 100 K, and relaxed it. r²SCAN at 500 eV (PAW, Γ point, dipole correction) then relaxed it for up to 12 steps, towards 0.12 eV/Å. Atoms tagged 0 stayed where the potentials put them, and those tagged 2 moved as one body. The undoped stacks' and crystalline oxides' values were calculated beforehand in the DFT code, with the same PAW files. A threshold shift is the vacuum step of a blank, which is the same stack with a layer of HfO₂, less this stack's. The blank's layer has as many cations as this one. What HSE06 adds to the blank is taken from a blank with eight. No cell was tested for whether bonds still join the silica to the hafnia.", "check_against_measurements": "At this dose the method failed its check. With La, Al and Y, mean shifts from the blank were 0.37 V off, where predicting no shift gives 0.29, though the three came out in the measured order. From the stack with no layer, which wasn't the check's zero, they were 0.20 V off. The measured values were interpolated or scaled from other doses, and the other elements and quantities are unchecked at this one. No measured shift was compared for B. Measured with Sc alone, in other stacks: −0.05 V for a whole film of its oxide, with fixed charge taken out (Adachi et al., ECS Transactions 11(4), 157, 2007).", "limits": "There is no silicon channel, gate metal or fixed charge, and the layer was put at the interface by hand. The potentials have no explicit long-range electrostatics. PET-MAD's energies favour large dipoles more than r²SCAN's do, so it probably exaggerates differences between layers. The slab's free faces can set its gap. The melt's height is fixed by an assumed volume for each oxide, which the added thickness mostly repeats.", "note": "This is one small glass. Its step scatters from glass to glass by 0.6 to 1.2 V, depending on the layer, so only the mean of many is a prediction. A state's shares are as the DFT code divides it among the atoms, and another division would give other shares.", "zero_of_the_shifts": "The blank only adds HfO₂ to HfO₂, which should shift nothing, yet its vacuum step lies 0.41 ± 0.05 V from that of the stack with no layer, for an unknown cause. So the zero of these shifts is unsure by about that much, and those from the blank were mostly more negative than the measured ones. This layer's mean shift is negative from the blank and positive from the stack with no layer, so the calculation doesn't show which way it moves a threshold.", "threshold_shift_of_all_cells_V": {"mean": -0.246, "standard_error": 0.081, "cells": 127, "mean_from_the_stack_with_no_layer": 0.161}, "r2SCAN": {"vacuum_step_hafnia_less_silica_eV": -2.646, "slab_gap_eV": 3.32, "highest_filled_state_shares": {"O": 0.94, "Si": 0.01, "Hf": 0.01, "B": 0.02, "Sc": 0.03}, "lowest_empty_state_shares": {"O": 0.4, "Si": 0.0, "Hf": 0.59, "B": 0.0, "Sc": 0.0}, "threshold_shift_V": 0.663, "largest_force_left_eV_per_angstrom": 0.063, "dopants": {"B": {"effective_coordination_number": 3.05, "oxygen_bond_angstrom": 1.392, "share_of_its_oxygens_on_Si": 0.26, "share_of_its_oxygens_on_Hf": 0.53}, "Sc": {"effective_coordination_number": 4.79, "oxygen_bond_angstrom": 2.069, "share_of_its_oxygens_on_Si": 0.22, "share_of_its_oxygens_on_Hf": 0.61}}, "Si_O_Si_bridges": 44, "oxygens_on_one_Si": 8, "O_O_bonds": 0}, "structure_from_the_learned_potentials": {"cell_angstrom": [10.5, 10.5, 30.0], "elements": "O Si O O O O O O O O O O O Si Si Si O O Si Si O O O O Si Si O Si Si O Si O Si O O O O Si O Si Si O O O Si O O O O O Si O O O O O O O Si O Si O Si O O Si Si Si Si O O O Hf O O Hf Hf O O O O O O O O O O O O Hf O O O Hf O Hf O O O O O O Hf O Hf O O Hf Hf Hf O O Hf O O O Hf Hf O O O O Hf O Hf Hf O Hf O Hf O Hf O O Hf Hf O O O Hf O O O Hf O B Sc O O O B O O Sc O O B B Sc O O B O O B Sc O Sc O Sc O O O O", "tags": "011001110001000011001101111100011001001110000010100101100001111000110011111211222221112122211112112122211122112122221122112121221122211222111212111111111111111111111111111111", "positions_angstrom": [[9.02, 7.674, 6.224], [8.766, 8.623, 12.523], [3.24, 7.53, 10.917], [6.569, 7.898, 8.833], [5.704, 0.952, 7.875], [3.607, 8.47, 13.409], [6.977, 5.65, 13.186], [0.03, 0.882, 14.498], [7.184, 9.766, 6.286], [5.627, 4.313, 5.657], [6.888, 3.154, 7.542], [8.089, 3.322, 11.58], [9.786, 10.264, 6.183], [10.114, 6.482, 6.562], [3.222, 9.884, 6.504], [6.782, 3.162, 5.914], [10.109, 7.786, 12.843], [1.857, 6.492, 12.925], [4.653, 4.762, 6.923], [9.652, 3.538, 6.198], [5.838, 6.129, 10.632], [0.721, 7.013, 10.627], [3.261, 10.345, 8.056], [5.987, 2.646, 9.888], [5.784, 5.495, 12.145], [1.97, 7.806, 9.925], [2.444, 1.597, 10.118], [0.413, 6.581, 12.175], [9.175, 4.836, 8.82], [6.327, 1.685, 5.423], [5.993, 0.391, 6.351], [6.663, 10.082, 10.157], [3.058, 1.166, 11.596], [0.166, 2.249, 6.057], [3.303, 5.57, 6.499], [10.029, 5.234, 12.398], [5.41, 5.811, 7.889], [2.508, 6.942, 6.916], [4.183, 0.129, 11.029], [6.565, 2.797, 11.409], [7.647, 8.929, 9.553], [2.224, 7.022, 8.508], [3.272, 8.268, 6.423], [9.987, 6.098, 8.154], [8.67, 9.215, 6.714], [1.891, 0.118, 5.882], [8.435, 8.461, 10.913], [4.352, 3.371, 7.76], [6.414, 1.324, 12.046], [10.084, 5.055, 5.751], [0.534, 0.724, 6.586], [9.938, 4.23, 10.107], [1.067, 7.062, 6.204], [1.733, 0.7, 12.457], [5.578, 3.897, 12.018], [8.748, 9.251, 8.336], [8.274, 3.358, 5.342], [9.363, 3.619, 7.781], [5.638, 2.512, 8.348], [3.785, 2.148, 12.609], [5.747, 10.472, 11.438], [4.422, 6.09, 12.839], [9.62, 3.849, 11.647], [4.597, 10.316, 5.783], [0.81, 0.624, 8.215], [6.348, 6.304, 9.089], [0.892, 1.768, 13.36], [3.266, 7.169, 12.496], [2.168, 0.381, 9.105], [7.698, 5.417, 9.084], [7.645, 8.171, 13.55], [0.013, 2.695, 12.371], [0.206, 7.553, 19.185], [7.841, 1.592, 16.516], [6.967, 9.659, 20.984], [1.974, 0.807, 24.225], [1.868, 10.134, 20.51], [8.995, 3.596, 18.911], [3.723, 7.206, 24.657], [3.723, 10.013, 24.598], [7.222, 10.015, 24.605], [7.224, 1.956, 24.656], [3.723, 4.764, 24.603], [3.76, 6.144, 20.831], [0.98, 3.197, 17.523], [3.576, 3.5, 20.957], [8.963, 4.81, 22.649], [5.159, 0.83, 20.603], [8.972, 7.532, 22.842], [8.972, 0.81, 24.228], [5.472, 10.058, 22.644], [6.945, 9.432, 16.91], [3.277, 5.717, 16.055], [10.457, 2.158, 19.054], [0.163, 8.803, 21.002], [1.973, 6.058, 24.23], [5.678, 3.775, 19.201], [3.402, 3.821, 18.079], [8.962, 10.059, 22.643], [2.099, 6.163, 18.781], [7.221, 4.766, 24.611], [5.472, 4.81, 22.648], [5.474, 0.808, 24.229], [5.186, 6.36, 18.772], [5.751, 5.238, 20.588], [5.433, 1.428, 18.001], [3.723, 1.954, 24.655], [0.224, 3.394, 23.13], [1.616, 5.038, 17.052], [2.134, 4.953, 20.569], [1.971, 4.806, 22.647], [9.212, 8.89, 18.843], [3.725, 8.644, 23.127], [1.974, 2.279, 22.838], [5.473, 7.531, 22.844], [1.97, 10.054, 22.642], [3.661, 7.727, 19.271], [8.932, 4.782, 20.544], [0.221, 10.014, 24.595], [0.224, 7.206, 24.655], [4.68, 4.154, 14.996], [8.5, 1.045, 19.124], [0.224, 8.643, 23.125], [6.792, 4.107, 16.947], [7.223, 3.399, 23.132], [8.97, 10.081, 20.447], [7.225, 7.208, 24.658], [3.724, 3.395, 23.129], [0.415, 3.539, 20.8], [5.062, 4.869, 17.491], [0.225, 1.955, 24.654], [8.972, 6.06, 24.233], [5.476, 2.282, 22.843], [3.569, 8.914, 20.946], [5.099, 10.345, 16.686], [5.474, 6.059, 24.233], [8.973, 2.283, 22.841], [0.222, 4.764, 24.601], [7.497, 6.156, 20.383], [4.162, 2.206, 19.365], [7.258, 3.696, 21.118], [1.973, 7.528, 22.84], [0.114, 0.782, 20.586], [7.223, 8.648, 23.129], [3.317, 0.903, 16.034], [9.776, 6.039, 16.244], [1.419, 1.507, 16.25], [2.414, 1.231, 19.432], [0.137, 6.058, 20.496], [0.119, 0.742, 17.562], [4.43, 5.473, 15.284], [9.209, 10.159, 12.965], [5.658, 9.399, 12.631], [7.212, 4.826, 14.96], [4.32, 9.048, 18.0], [9.121, 9.655, 15.341], [5.829, 10.407, 21.253], [9.576, 10.352, 14.27], [7.196, 8.089, 15.383], [7.54, 2.933, 14.56], [10.329, 6.452, 17.502], [4.854, 8.998, 13.665], [5.297, 9.091, 14.953], [5.567, 6.197, 15.662], [7.076, 1.981, 15.384], [7.238, 2.596, 18.215], [8.516, 6.346, 15.829], [8.716, 10.36, 17.214], [0.201, 5.248, 15.621], [4.032, 2.282, 14.525], [1.806, 8.742, 19.016], [1.779, 9.426, 9.862], [5.822, 1.398, 15.24], [1.821, 2.538, 14.475]]}, "structure_after_r2SCAN": {"cell_angstrom": [10.5, 10.5, 30.0], "elements": "O Si O O O O O O O O O O O Si Si Si O O Si Si O O O O Si Si O Si Si O Si O Si O O O O Si O Si Si O O O Si O O O O O Si O O O O O O O Si O Si O Si O O Si Si Si Si O O O Hf O O Hf Hf O O O O O O O O O O O O Hf O O O Hf O Hf O O O O O O Hf O Hf O O Hf Hf Hf O O Hf O O O Hf Hf O O O O Hf O Hf Hf O Hf O Hf O Hf O O Hf Hf O O O Hf O O O Hf O B Sc O O O B O O Sc O O B B Sc O O B O O B Sc O Sc O Sc O O O O", "tags": "011001110001000011001101111100011001001110000010100101100001111000110011111211222221112122211112112122211122112122221122112121221122211222111212111111111111111111111111111111", "positions_angstrom": [[9.02, 7.674, 6.224], [8.896, 8.796, 12.407], [3.238, 7.502, 10.945], [6.569, 7.898, 8.833], [5.704, 0.952, 7.875], [3.495, 8.494, 13.464], [7.127, 6.055, 12.857], [0.237, 1.096, 14.368], [7.184, 9.766, 6.286], [5.627, 4.313, 5.657], [6.888, 3.154, 7.542], [8.159, 3.275, 11.402], [9.786, 10.264, 6.183], [10.114, 6.482, 6.562], [3.222, 9.884, 6.504], [6.782, 3.162, 5.914], [10.03, 7.742, 12.877], [1.826, 6.467, 12.916], [4.653, 4.762, 6.923], [9.652, 3.538, 6.198], [5.663, 6.114, 10.555], [0.712, 7.056, 10.649], [3.261, 10.345, 8.056], [5.939, 2.715, 9.903], [5.851, 5.601, 12.067], [1.975, 7.807, 9.923], [2.378, 1.697, 9.998], [0.368, 6.579, 12.172], [9.175, 4.836, 8.82], [6.327, 1.685, 5.423], [5.993, 0.391, 6.351], [6.711, 10.113, 10.118], [3.128, 1.434, 11.425], [0.166, 2.249, 6.057], [3.303, 5.57, 6.499], [9.981, 5.231, 12.384], [5.41, 5.811, 7.889], [2.508, 6.942, 6.916], [4.251, 0.409, 10.862], [6.612, 2.823, 11.386], [7.666, 8.938, 9.525], [2.224, 7.022, 8.508], [3.272, 8.268, 6.423], [9.987, 6.098, 8.154], [8.67, 9.215, 6.714], [1.891, 0.118, 5.882], [8.545, 8.511, 10.832], [4.352, 3.371, 7.76], [6.432, 1.346, 12.033], [10.084, 5.055, 5.751], [0.534, 0.724, 6.586], [10.024, 4.31, 10.071], [1.067, 7.062, 6.204], [1.967, 0.867, 12.437], [5.777, 3.993, 12.124], [8.748, 9.251, 8.336], [8.274, 3.358, 5.342], [9.363, 3.619, 7.781], [5.638, 2.512, 8.348], [3.769, 2.596, 12.273], [5.75, 10.531, 11.34], [4.462, 6.172, 12.981], [9.658, 3.86, 11.565], [4.597, 10.316, 5.783], [0.81, 0.624, 8.215], [6.348, 6.304, 9.089], [1.066, 1.968, 13.231], [3.196, 7.216, 12.524], [2.168, 0.381, 9.105], [7.698, 5.417, 9.084], [7.619, 8.718, 13.337], [0.117, 2.728, 12.19], [0.271, 8.161, 18.653], [7.976, 2.094, 16.148], [7.011, 10.277, 20.511], [2.011, 1.432, 23.744], [1.935, 10.706, 20.016], [9.046, 4.213, 18.482], [3.76, 7.83, 24.176], [3.76, 10.637, 24.116], [7.259, 10.639, 24.124], [7.262, 2.581, 24.174], [3.761, 5.388, 24.122], [3.795, 6.745, 20.399], [1.061, 3.785, 17.225], [3.593, 4.106, 20.426], [9.001, 5.434, 22.168], [5.168, 1.428, 20.136], [9.01, 8.156, 22.36], [9.01, 1.434, 23.746], [5.509, 10.682, 22.163], [7.062, 9.95, 16.55], [3.397, 6.206, 15.439], [10.495, 2.777, 18.682], [0.243, 9.392, 20.524], [2.011, 6.682, 23.748], [5.712, 4.327, 18.702], [3.513, 4.259, 17.391], [9.0, 10.683, 22.162], [2.226, 6.652, 18.293], [7.259, 5.39, 24.13], [5.51, 5.434, 22.167], [5.512, 1.433, 23.748], [5.172, 6.856, 18.251], [5.752, 5.81, 20.057], [5.569, 1.986, 17.589], [3.761, 2.578, 24.174], [0.262, 4.019, 22.648], [1.805, 5.555, 16.537], [2.15, 5.557, 20.102], [2.008, 5.43, 22.166], [9.263, 9.465, 18.41], [3.763, 9.268, 22.645], [2.012, 2.904, 22.357], [5.511, 8.155, 22.363], [2.008, 10.679, 22.161], [3.726, 8.263, 18.82], [8.937, 5.423, 20.068], [0.259, 10.638, 24.114], [0.262, 7.83, 24.174], [4.855, 4.529, 14.769], [8.565, 1.648, 18.748], [0.261, 9.267, 22.644], [6.964, 4.63, 16.521], [7.261, 4.024, 22.651], [9.04, 10.676, 20.004], [7.262, 7.832, 24.177], [3.762, 4.019, 22.648], [0.444, 4.155, 20.396], [5.166, 5.369, 16.876], [0.263, 2.579, 24.173], [9.01, 6.684, 23.751], [5.513, 2.906, 22.362], [3.613, 9.501, 20.492], [5.241, 10.864, 16.335], [5.512, 6.683, 23.752], [9.011, 2.907, 22.36], [0.26, 5.388, 24.119], [7.487, 6.759, 19.876], [4.221, 2.792, 18.832], [7.288, 4.299, 20.634], [2.011, 8.153, 22.359], [0.196, 1.371, 20.181], [7.26, 9.273, 22.648], [3.498, 1.403, 15.732], [9.915, 6.57, 15.828], [1.628, 2.023, 16.095], [2.483, 1.781, 18.907], [0.16, 6.658, 19.947], [0.211, 1.291, 17.27], [4.58, 5.923, 14.597], [9.613, 10.253, 12.759], [5.402, 9.342, 12.367], [7.539, 5.264, 14.63], [4.467, 9.631, 17.688], [9.334, 9.866, 15.135], [5.861, 11.013, 20.771], [9.863, 10.518, 14.079], [7.218, 8.488, 15.165], [7.759, 3.366, 14.168], [10.588, 7.162, 16.918], [4.718, 9.146, 13.532], [5.237, 9.501, 14.73], [5.743, 6.636, 15.169], [7.242, 2.441, 14.993], [7.321, 3.139, 17.818], [8.625, 6.856, 15.507], [8.848, 10.877, 16.806], [0.21, 5.62, 15.261], [4.187, 2.722, 14.196], [1.892, 9.294, 18.526], [1.819, 9.434, 9.894], [5.995, 1.853, 14.842], [1.915, 2.92, 14.259]]}, "run_times": ["melt and quench of 2 cells with the learned potential PET-MAD, 64 runs (174 atoms): 3,039 to 5,379 s each on 4 vCPUs (AMD EPYC).", "r²SCAN relaxation, 127 runs (174 atoms): 98 to 826 s each on 16 vCPUs (AMD EPYC, Intel Xeon).", "HSE06 single point, 4 runs (174 atoms): 584 to 919 s each on 16 vCPUs (AMD EPYC, Intel Xeon)."]}